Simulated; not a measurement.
{"formula": "MgHg4Te5", "space_group": "I-4m2", "property": "Seebeck coefficient against doping and temperature", "of": {"carriers": "electrons"}, "method": {"name": "Boltzmann equation at a constant relaxation time, on HSE06's bands with spin–orbit coupling, as our own script fitted them to its levels and r²SCAN's", "program": "The DFT code and BoltzTraP2 26.3.1", "known_error": "In our tests on five undoped semimetals at 300 K, it had the wrong sign in two, and missed the measured coefficients by 8 to 79 μV/K, while it gave another, Fe₂VAl, a false gap of about 1 eV. In later tests with the DFT code on ScAs and WSi₂, whose bands overlap by over 1 eV, it had the right signs, and missed their small coefficients by up to 7 μV/K. In our tests on 16 doped crystals with gaps under 1 eV in r²SCAN, it missed 66 measured coefficients by 20 μV/K in the median, and nine in ten by under 70."}, "notes": ["BoltzTraP2 interpolated the bands from 120 k-points that symmetry leaves distinct, and misses further points near the edges by about 2 meV.", "The undoped values hang on the gap, and the coefficient above all on the assumption that electrons and holes have the same relaxation time. At 300 K they hold only for a perfect crystal, since a real one's defects can outnumber so few carriers.", "Each mass is that of one parabolic band with as many electrons and the same conductivity or Seebeck coefficient. Those are of the electrons alone, and count the undoped crystal's own among them.", "The values without an axis are for grains of all orientations side by side.", "While one sign of carrier conducts, the coefficient depends on how the relaxation time changes with energy, and not on its length. The second set of values has scattering in proportion to the density of states, which in doped crystals missed measurements by more, nearly always falling short, and sometimes had the wrong sign.", "Doping only moves the Fermi level in the static crystal's bands, which is crude at 10²¹ per cm³. Phonon drag and polarons are left out, and whether the crystal can be so doped or so heated isn't calculated.", "The remaining notes are on the crystal's structure and ground state.", "With spin–orbit coupling a gap in r²SCAN+rVV10 is usually too narrow, so it needn't be nearer the real one than the gap without."], "caution": "Some of these results are doubtful; see the notes after them.", "values": {"net_doping_per_cm3": [1e+18, 1e+19, 1e+20, 1e+21], "seebeck_coefficient_microvolt_per_K": {"300 K": [-102, -39, null, null], "600 K": [-165, -78, null, null], "900 K": [-137, -112, null, null]}, "seebeck_coefficient_with_scattering_by_density_of_states_microvolt_per_K": {"300 K": [-42, -2, null, null], "600 K": [-94, -9, null, null], "900 K": [-92, -26, null, null]}, "seebeck_coefficient_by_axis_microvolt_per_K": {"a": {"300 K": [-101, -39, null, null], "600 K": [-163, -78, null, null], "900 K": [-130, -112, null, null]}, "c": {"300 K": [-104, -39, null, null], "600 K": [-169, -77, null, null], "900 K": [-155, -111, null, null]}}, "conductivity_over_relaxation_time_1e18_per_ohm_m_s": {"300 K": [0.57, 3.2, null, null], "600 K": [0.55, 3.0, null, null], "900 K": [0.99, 2.8, null, null]}, "conductivity_over_relaxation_time_by_axis_1e18_per_ohm_m_s": {"a": {"300 K": [0.61, 3.3, null, null], "600 K": [0.59, 3.2, null, null], "900 K": [1.1, 3.0, null, null]}, "c": {"300 K": [0.5, 2.9, null, null], "600 K": [0.49, 2.7, null, null], "900 K": [0.86, 2.5, null, null]}}, "undoped_seebeck_coefficient_microvolt_per_K": {"300 K": -309, "600 K": -165, "900 K": -125}, "undoped_seebeck_coefficient_with_scattering_by_density_of_states_microvolt_per_K": {"300 K": -326, "600 K": -152, "900 K": -105}, "undoped_seebeck_coefficient_by_axis_microvolt_per_K": {"a": {"300 K": -308, "600 K": -158, "900 K": -115}, "c": {"300 K": -311, "600 K": -182, "900 K": -151}}, "undoped_conductivity_over_relaxation_time_1e18_per_ohm_m_s": {"300 K": 0.014, "600 K": 0.27, "900 K": 0.85}, "undoped_conductivity_over_relaxation_time_by_axis_1e18_per_ohm_m_s": {"a": {"300 K": 0.015, "600 K": 0.29, "900 K": 0.91}, "c": {"300 K": 0.012, "600 K": 0.24, "900 K": 0.73}}, "undoped_carriers_of_each_sign_per_cm3": {"300 K": 1.8e+16, "600 K": 4.9e+17, "900 K": 2.1e+18}, "fermi_level_above_the_conduction_band_bottom_eV": {"300 K": [0.09, 0.3, null, null], "600 K": [0.07, 0.28, null, null], "900 K": [0.09, 0.25, null, null]}, "conductivity_mass_in_electron_masses": {"300 K": [0.049, 0.089, null, null], "600 K": [0.06, 0.094, null, null], "900 K": [0.078, 0.1, null, null]}, "seebeck_mass_in_electron_masses": {"300 K": [0.037, 0.061, null, null], "600 K": [0.043, 0.062, null, null], "900 K": [0.053, 0.066, null, null]}, "highest_power_factor_over_relaxation_time_1e10_W_per_m_K2_s": {"300 K": 0.62, "600 K": 1.8, "900 K": 3.6}, "doping_at_that_power_factor_per_cm3": {"300 K": 6e+17, "600 K": 5e+18, "900 K": 2e+19}, "seebeck_coefficient_at_that_power_factor_microvolt_per_K": {"300 K": -126, "600 K": -102, "900 K": -95}, "with_a_coefficient_of_at_least_100_microvolt_per_K": {"highest_power_factor_over_relaxation_time_1e10_W_per_m_K2_s": {"900 K": 3.6}, "doping_at_that_power_factor_per_cm3": {"900 K": 1e+19}, "seebeck_coefficient_at_that_power_factor_microvolt_per_K": {"900 K": -101}}, "gap_of_these_bands_eV": 0.22}, "structure": {"cell": {"a": 4.612, "c": 32.401}, "sites": [["Mg", "2a", 0, 0, 0], ["Hg", "4e", 0, 0, 0.1996], ["Hg", "4e", 0, 0, 0.401], ["Te", "2c", 0, 0.5, 0.25], ["Te", "4f", 0, 0.5, 0.0481], ["Te", "4f", 0, 0.5, 0.6493]], "relaxed_in": "r²SCAN+rVV10", "starting_structure": "a calculated one from the Materials Project"}, "ground_state": {"method": "r²SCAN+rVV10", "program": "dft", "energy_above_hull_meV_per_atom": 7, "magnetic_order": "none"}, "notes_on_the_results": {"notes": ["The bands are r²SCAN's, corrected by a fit to HSE06's own levels at 60 k-points. Near the edges the fit misses a point that is left out of it by about 15 meV, on average.", "The bands have a gap of 0.22 eV, against next to no gap or overlap in r²SCAN with spin–orbit coupling.", "Within 0.3 eV of their bottom, the conduction bands have minima at Γ (one valley).", "The undoped crystal's own electrons and holes change the coefficient by 10 μV/K or more up to 10¹⁸ per cm³ at 600 K and up to 10¹⁸ at 900 K, and the second set's often at heavier doping and lower temperature too. Those values hang on the gap, and on giving electrons and holes the same relaxation time.", "A null Seebeck coefficient at one doping is where the Fermi level would lie over 0.5 eV beyond the gap, which wasn't calculated.", "The highest power factor is sought among the dopings of 10¹⁷ to 10²¹ per cm³ that give the coefficient the carriers' own sign, and leave the Fermi level within 0.5 eV of the gap. At 900 K its coefficient is under 100 μV/K in size, so the carriers' own conduction of heat would leave a poor thermoelectric.", "The remaining notes are on the crystal's structure and ground state.", "In r²SCAN+rVV10, a gap as narrow as this crystal's is often half the real one, or less."]}, "run_times": {"this_property": ["r²SCAN single point, 2 runs (10 atoms): 9 s (25 k-points) and 22 s (128 k-points) on 4 vCPUs (AMD EPYC).", "r²SCAN single point with band energies, 3 runs (10 atoms, 81 k-points): from 16 s (bands at 3 k-points) to 40 s (bands at 53 k-points) on 4 vCPUs (AMD EPYC), summing to 72 s.", "r²SCAN+SOC single point with band energies, 6 runs (10 atoms, 81 k-points): from 18 s (bands at 6 k-points) to 49 s (bands at 59 k-points) on 16 vCPUs (AMD EPYC), summing to 2.9 min.", "Gaussian-process model of a hybrid's correction to the bands, 5 runs: 1 to 3 s each on 4 vCPUs (Intel Xeon), summing to 10 s.", "HSE06+SOC single point with band energies, 9 runs (10 atoms, 25 k-points, bands at 6 k-points, light settings): 82 s to 4.9 min each on 32 vCPUs, summing to 23 min.", "BoltzTraP2, band interpolation and Boltzmann transport (10 atoms, 12 bands, 120 irreducible k-points): 5 s on 4 vCPUs (Intel Xeon).", "BoltzTraP2, band interpolation and search for valleys (10 atoms, 12 bands, 120 irreducible k-points): 6 s on 4 vCPUs (Intel Xeon).", "Together these used 13 vCPU-hours."]}}